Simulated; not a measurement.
{"formula": "C12H15Cl2CoN4O", "space_group": "P-1", "property": "Bader charges", "method": {"name": "r²SCAN+rVV10, with Bader's analysis of the density", "program": "our DFT code", "known_error": "In our tests on over 100 crystals, our DFT code's and VASP's mean charges of an element differed by 0.01 e in the median, and by about 0.3 e at most, in perchlorates, where our DFT code's match a calculation with all the electrons."}, "notes": ["Sites are numbered by element in the order of the structure's list, and are given only where an element's atoms differ by 0.05 e or more.", "A Bader charge is not an oxidation state: in a salt it's usually smaller, and in an alloy it also counts how the atoms share the space.", "Our own script averages the atoms' charges, and gives any maximum of the density on a bond between two like atoms of a non-metal or metalloid to those atoms.", "The remaining notes are on the crystal's structure and ground state.", "In a crystal of molecules, the gap in r²SCAN+rVV10 was typically 35 to 45% narrower than by G₀W₀ in our tests."], "values": {"mean_charges_e": {"Co": 1.29, "C": 0.24, "O": -1.23, "N": -1.22, "H": 0.22, "Cl": -0.69}, "charges_of_unlike_sites_e": {"C1": 0.48, "C2": 0.31, "C3": 0.5, "C4": -0.01, "C5": -0.01, "C6": -0.03, "C7": 0.71, "C8": 0.53, "C9": -0.02, "C10": 0.48, "C11": -0.01, "C12": 0.0, "N1": -1.32, "N2": -1.1, "N3": -1.19, "N4": -1.29, "H1": 0.12, "H2": 0.06, "H3": 0.45, "H4": 0.46, "H5": 0.12, "H6": 0.1, "H7": 0.11, "H8": 0.11, "H9": 0.08, "H10": 0.11, "H11": 0.13, "H12": 0.1, "H13": 0.14, "H14": 0.59, "H15": 0.59, "Cl1": -0.6, "Cl2": -0.78}, "mean_basin_volumes_Å3": {"Co": 7.7, "C": 10.3, "O": 20.2, "N": 11.5, "H": 5.1, "Cl": 32.4}}, "structure": {"cell": {"a": 8.462, "b": 8.938, "c": 10.362, "alpha": 70.58, "beta": 74.73, "gamma": 74.41}, "sites": [["Co", "2i", 0.0585, 0.3429, 0.0897], ["C", "2i", 0.0635, 0.963, 0.7492], ["C", "2i", 0.0833, 0.6034, 0.6484], ["C", "2i", 0.1149, 0.764, 0.6374], ["C", "2i", 0.1586, 0.0563, 0.6375], ["C", "2i", 0.2132, 0.8508, 0.5223], ["C", "2i", 0.2379, 0.9976, 0.5233], ["C", "2i", 0.2994, 0.4916, 0.9108], ["C", "2i", 0.3617, 0.0976, 0.1581], ["C", "2i", 0.3639, 0.8593, 0.9592], ["C", "2i", 0.3923, 0.3389, 0.9859], ["C", "2i", 0.4352, 0.7095, 0.0385], ["C", "2i", 0.4664, 0.9579, 0.86], ["O", "2i", 0.4593, 0.3325, 0.6636], ["N", "2i", 0.0448, 0.8179, 0.7507], ["N", "2i", 0.0574, 0.4335, 0.235], ["N", "2i", 0.1412, 0.5117, 0.9482], ["N", "2i", 0.2926, 0.2427, 0.0846], ["H", "2i", 0.003, 0.001, 0.8421], ["H", "2i", 0.0562, 0.6031, 0.5509], ["H", "2i", 0.0425, 0.5568, 0.1936], ["H", "2i", 0.1685, 0.3932, 0.2711], ["H", "2i", 0.1943, 0.5087, 0.669], ["H", "2i", 0.1734, 0.1714, 0.6413], ["H", "2i", 0.2737, 0.7998, 0.4359], ["H", "2i", 0.2294, 0.8994, 0.9763], ["H", "2i", 0.2763, 0.0239, 0.2321], ["H", "2i", 0.3175, 0.0675, 0.4375], ["H", "2i", 0.3656, 0.5784, 0.8274], ["H", "2i", 0.3609, 0.6302, 0.1203], ["H", "2i", 0.417, 0.0784, 0.7995], ["H", "2i", 0.4356, 0.3449, 0.573], ["H", "2i", 0.4841, 0.5794, 0.3519], ["Cl", "2i", 0.0584, 0.2157, 0.9329], ["Cl", "2i", 0.3675, 0.3772, 0.3726]], "relaxed_in": "r²SCAN+rVV10", "starting_structure": "a measured one from the Crystallography Open Database"}, "ground_state": {"method": "r²SCAN+rVV10", "program": "our DFT code", "energy_above_hull_meV_per_atom": 171, "magnetic_order": "none"}, "notes_on_the_results": {"notes": ["The basins leave out 3% of the cell, where the density is under 0.001 electrons per bohr³."]}, "run_times": {"this_property": ["Our DFT code, r²SCAN+rVV10 single point with Bader charges (70 atoms, 60 k-points): 78 s on 16 vCPUs (Intel Xeon)."]}}